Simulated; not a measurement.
{"formula": "RaCeBr4", "space_group": "C2/c", "property": "a calculation that gave no result", "of": {"calculation": "an absorption spectrum", "settings": {"gap": "HSE06", "wavelength": 589, "thickness": 500}}, "method": {"name": "an absorption spectrum, for the crystal as relaxed in r²SCAN+U (U = 1 eV on Ce)", "program": "dft"}, "notes": ["The remaining notes are on the crystal's structure and ground state.", "Nearly all the compounds of Ra from which the hull is built are copies of like elements' compounds, so a missing competing phase is likelier than usual.", "In our tests on UO₂, CeO₂ and CeF₃, the gap in r²SCAN+U was about 1 to 3 eV too narrow (against the measured gaps in Chen and Kaltsoyannis, J. Phys. Chem. C 126, 11426, 2022; Lukens et al., Chemical Science, 2023; and Itoh et al., Journal of Luminescence, 2009).", "r²SCAN+U can choose the wrong magnetic order, or give one to a crystal that really has none."], "structure": {"cell": {"a": 9.896, "b": 14.387, "c": 7.1, "beta": 121.65}, "sites": [["Ra", "4e", 0, 0.1371, 0.25], ["Ce", "4e", 0, 0.5017, 0.25], ["Br", "8f", 0.1117, 0.3295, 0.5777], ["Br", "8f", 0.2077, 0.0615, 0.7826]], "relaxed_in": "r²SCAN+U (U = 1 eV on Ce)", "starting_structure": "a guess, made by putting other elements into another crystal's structure, with its cell estimated from like compounds, by learned potentials and a fit to DFT's volumes"}, "ground_state": {"method": "r²SCAN+U", "program": "dft", "energy_above_hull_meV_per_atom": 0, "magnetic_order": "antiferromagnetic"}, "notes_on_the_results": {"notes": ["It was stopped before it finished."]}, "run_times": {"this_calculation": ["HSE06 single point with band energies, 3 runs (24 atoms, 6 k-points, spin-polarised): from 57 min (bands at 2 k-points) to 2.8 h (bands at 7 k-points) on 32 vCPUs (Intel Xeon), summing to 6.2 h.", "PBEsol+U single point, 2 runs (24 atoms, 4 k-points, spin-polarised): 68 s to 3.3 min each on 4 vCPUs (Intel Xeon).", "PBEsol+U single point (24 atoms, 4 k-points, spin-polarised): 8.3 min on 16 vCPUs (Intel Xeon).", "PBEsol+U search for the lowest filling of the orbitals (24 atoms, 4 k-points, spin-polarised, light settings): 8.8 min on 4 vCPUs (Intel Xeon).", "r²SCAN+U single point with independent-particle optics, unfinished (24 atoms, 128 k-points, 214 empty bands, spin-polarised): 5.0 h on 32 vCPUs (Intel Xeon).", "Together these used 361 vCPU-hours."]}}